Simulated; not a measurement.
{"formula": "Cr3NiB3", "space_group": "Cmcm", "property": "electric field gradients and quadrupole couplings", "method": {"name": "r²SCAN", "program": "our DFT code", "known_error": "In our tests on 74 crystals, none a known magnet or with a U, 83 quadrupole couplings lay typically 10% from the measured ones, but small ones can be far off, and in four salts with nearly degenerate d orbitals Fe's Mössbauer splittings were mostly 1.6 to 3 times too large."}, "notes": ["The gradients are for atoms at rest. Vzz is the tensor's principal value of largest size. A coupling is the size of eQVzz/h, for the isotope's tabulated quadrupole moment Q (Stone, IAEA, INDC(NDS)-0833, 2021). A site's number counts its element's sites in the structure's order.", "The gradient at Ni is less sure than the known error says. In our repeats of gradients over 0.3 × 10²¹ V/m² that passed our other checks, our DFT code's and VASP's sizes differed by over a quarter at 17 of 48 sites of Ni and 12 of 44 of Ir, against 4% of all others.", "The gradients are those of the magnetic state, whose order, uneven filling of the orbitals or slight distortion can give a site a gradient or an asymmetry that the structure's symmetry forbids. Where it makes a site's atoms differ, the largest is given. An NQR line leaves out the hyperfine field of that order, which would split it.", "The remaining notes are on the crystal's structure and ground state.", "r²SCAN puts the magnetic metals Cr, Fe and Co too low in energy beside many of their compounds, so one that has been made can seem unstable, most of all where that element is among its competing phases.", "r²SCAN can give a metal moments that are too large, or that the real one lacks, and can choose the wrong order."], "caution": "Some of these results are doubtful; see the notes after them.", "values": {"sites": {"Cr1": {"Vzz_1e21_V_per_m2": 1.04, "asymmetry": 0.79, "isotope": "53Cr", "quadrupole_coupling_size_MHz": 3.76, "highest_NQR_line_MHz": 2.07}, "Cr2": {"Vzz_1e21_V_per_m2": -1.68, "asymmetry": 0.87, "isotope": "53Cr", "quadrupole_coupling_size_MHz": 6.09, "highest_NQR_line_MHz": 3.41}, "Ni": {"Vzz_1e21_V_per_m2": -1.95, "asymmetry": 0.53, "isotope": "61Ni", "quadrupole_coupling_size_MHz": 7.66, "highest_NQR_line_MHz": 4.0}, "B1": {"Vzz_1e21_V_per_m2": -0.13, "asymmetry": 0.79, "Vzz_axis": "along c", "isotope": "11B", "quadrupole_coupling_size_MHz": 0.132, "highest_NQR_line_MHz": 0.073}, "B2": {"Vzz_1e21_V_per_m2": -0.27, "asymmetry": 0.72, "Vzz_axis": "along a", "isotope": "11B", "quadrupole_coupling_size_MHz": 0.266, "highest_NQR_line_MHz": 0.144}}}, "structure": {"cell": {"a": 3.001, "b": 7.955, "c": 10.272}, "sites": [["Cr", "4c", 0, 0.0044, 0.25], ["Cr", "8f", 0, 0.2906, 0.1109], ["Ni", "4a", 0, 0, 0], ["B", "4c", 0, 0.7156, 0.25], ["B", "8f", 0, 0.4083, 0.6079]], "relaxed_in": "r²SCAN", "starting_structure": "a guess, made by putting other elements into another crystal's structure, and relaxing or resizing it with learned potentials"}, "ground_state": {"method": "r²SCAN", "program": "our DFT code", "energy_above_hull_meV_per_atom": 34, "magnetic_order": "antiferromagnetic"}, "notes_on_the_results": {"notes": ["By Löwdin's projections, B1's p orbital along the axis of Vzz holds 0.87 electrons, and the two across it 0.92 each on average; B2's p orbital along the axis of Vzz holds 0.94 electrons, and the two across it 0.90 each on average. These counts move charge from anions to cations, so they compare only between sites with like neighbours, and to about 0.03 electron. In our tests an imbalance of under 0.2 electron followed the gradient poorly.", "At Cr1, Cr2 and Ni, a coarser mesh of k-points may change the gradient by up to a quarter, or by 0.04 × 10²¹ V/m² where it is small.", "Where the asymmetry is near 1, Vzz's sign and axis say little."]}, "run_times": {"this_property": ["Our DFT code, r²SCAN single point with electric field gradients, 2 runs (14 atoms, spin-polarised): 1.8 min (768 k-points) and 2.8 min (1,536 k-points) on 16 vCPUs (AMD EPYC).", "Our DFT code, r²SCAN single point (14 atoms, 768 k-points, spin-polarised): 2.0 min on 16 vCPUs (AMD EPYC).", "Together these used 1.8 vCPU-hours."]}}